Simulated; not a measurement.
{"formula": "Y2Ir6B", "space_group": "Fm-3m", "property": "Mössbauer parameters", "of": {"nucleus": "193Ir"}, "method": {"name": "r²SCAN", "program": "dft", "known_error": "These runs use's own PAW data, which differ from the ground state's."}, "notes": ["Spin–orbit coupling is left out, which can move the gradients at and beside Ir. In our tests it moved some heavy elements' by next to nothing, and Bi's in Bi₂Se₃ by over half."], "values": {"sites": {"Ir": {"isomer_shift_mm_per_s": 0.25, "quadrupole_splitting_mm_per_s": -1.49, "Vzz_1e21_V_per_m2": -9.67, "asymmetry": 0, "Vzz_axis": "along ⟨100⟩ (towards a neighbouring B)"}}}, "structure": {"cell": {"a": 8.203}, "sites": [["Y", "8c", 0.25, 0.25, 0.25], ["Ir", "24e", 0.2586, 0, 0], ["B", "4a", 0, 0, 0]], "relaxed_in": "r²SCAN", "starting_structure": "a calculated one from the Open Quantum Materials Database"}, "ground_state": {"method": "r²SCAN", "program": "dft", "energy_above_hull_meV_per_atom": 0, "magnetic_order": "none"}, "notes_on_the_results": {"notes": ["The parameters are for atoms at rest. Velocities are for the γ ray of 73 keV. The splitting has the sign of eQVzz, for the ground level's tabulated quadrupole moment Q of +751 mb (Stone, IAEA, INDC(NDS)-0833, 2021).", "By Löwdin's projections in the DFT code, Ir's d orbitals hold 7.94 electrons, and dxy + dx²−y² − (dxz + dyz)/2 − dz² is +0.26, with z along the axis of Vzz. These counts move charge from anions to cations, so they compare only between sites with like neighbours, and to about 0.03 electron. A positive imbalance makes Vzz more positive, but uneven p orbitals, which aren't counted, often outweigh it.", "The isomer shift is against Ir metal, from the density at the nucleus by a straight line that is fitted to the measured shifts of 7 sites. So few sites make the known error itself unsure, and five of them are complex ions, which we calculated in salts of our own choice."]}, "run_times": {"this_property": ["r²SCAN single point with electric field gradients (9 atoms, 14×14×14 k-mesh): 18 s on 4 vCPUs (Intel Xeon).", "r²SCAN single point with electric field gradients on a coarser k-mesh as a check (9 atoms, 11×11×11 k-mesh): 15 s on 4 vCPUs (Intel Xeon).", "r²SCAN single point (9 atoms, 9×9×9 k-mesh): 11 s on 4 vCPUs (AMD EPYC).", "Together these used 2.9 vCPU-minutes."]}}